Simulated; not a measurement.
{"material": "amorphous Y₀.₆Al₀.₄O₁.₅ on SiGe", "family": "amorphous insulators on silicon, germanium and other cubic channels", "design": {"channel": "SiGe", "host": "Y", "guest": "Al", "share": 0.4, "nitrogen": 0}, "what": "one cell of amorphous Y₀.₆Al₀.₄O₁.₅", "formula": "Al17Y25O63", "method": "Quenched from the melt with the learned potential PET-MAD, which also gave the vibrations, and relaxed with its cell in r²SCAN (our DFT code). The gap with vibrations is from one snapshot, so its difference from the gap at rest is noisy. A gap is at Γ. It passes over one filled level for every 20 anions, and up to as many empty ones that are spread over fewer than ten atoms. The optical permittivity is from r²SCAN in VASP.", "check_against_measurements": {"summary": "This method failed its check, against internal photoemission from one group on 12 channels and photoemission from seven groups on silicon. Between channels, a change in the insulator's conduction edge over the channel's valence edge was 0.68 eV off (root mean square), where 0.5 was allowed and predicting no change gives 0.70. A change of insulator was 0.69 eV off for electrons, against 0.64, and 0.87 for holes, against 0.92. Without silica, both were about twice as far off as predicting no change. Against internal photoemission, the conduction edges of insulators other than silica lay 0.5 eV too low on silicon, on average, and 0.5 eV too high on germanium. Barriers for holes were 0.7 eV too high on average, and Al₂O₃'s and HfO₂'s on silicon 0.9 to 2.3 eV too high. Nine of the alloy channels weren't compared, SiGe among them. The channel's gap, which the barrier for electrons subtracts, is unchecked, as are the density, the permittivity and the bonds.", "properties": {}}, "caveats": ["By our own rule, a cell is partly crystallised if its cations' strongest Bragg peak is over half a perfect crystal's. Glassy ones have 0.15 to 0.4 of it, and some lie between.", "The hybrid's gaps of these glasses can miss those of real films by about 2 eV either way. Silica's is 9.9 eV against a measured 8.9 (Afanas'ev and Stesmans, 2000)."], "quench_ps": 13.8, "partly_crystallised": false, "density_g_cm3": 4.393, "optical_permittivity_zz": 3.42, "gap_ev": {"r2scan": 4.362, "hse06": 5.376, "dielectric_dependent_pbe0": 6.511, "dielectric_dependent_pbe0_with_vibrations": 6.066}, "cations": {"Al": {"anions_around": 4.294, "median_bond_angstrom": 1.782}, "Y": {"anions_around": 6.88, "median_bond_angstrom": 2.318}}, "largest_force_left_ev_angstrom": 0.017, "structure_from_learned_potential": {"lattice_angstrom": [[11.261, 0.0, 0.0], [0.0, 11.261, 0.0], [0.0, 0.0, 11.261]], "sites_fractional": [["O", 0.392, 0.6024, 0.5432], ["Al", 0.2735, 0.8633, 0.2368], ["Y", 0.4252, 0.3851, 0.2302], ["Y", 0.5705, 0.5777, 0.4409], ["Al", 0.3258, 0.4684, 0.4934], ["Al", 0.0728, 0.0547, 0.2031], ["O", 0.3347, 0.4827, 0.0703], ["O", 0.257, 0.4658, 0.3507], ["O", 0.4603, 0.0696, 0.0447], ["O", 0.5171, 0.9879, 0.5172], ["O", 0.2836, 0.2609, 0.1759], ["O", 0.5358, 0.5812, 0.9578], ["Y", 0.3374, 0.8039, 0.5615], ["Y", 0.4483, 0.0204, 0.3456], ["O", 0.8514, 0.7433, 0.5656], ["Y", 0.2261, 0.285, 0.7604], ["Al", 0.4905, 0.1201, 0.8899], ["Y", 0.9885, 0.0112, 0.9311], ["Al", 0.7293, 0.8199, 0.8895], ["Al", 0.6007, 0.0844, 0.6053], ["O", 0.7509, 0.2667, 0.72], ["O", 0.318, 0.4682, 0.8221], ["O", 0.0598, 0.1535, 0.0805], ["O", 0.2036, 0.9798, 0.1563], ["O", 0.2466, 0.712, 0.2326], ["Al", 0.6281, 0.8382, 0.2773], ["Y", 0.8152, 0.3528, 0.3794], ["O", 0.5142, 0.2121, 0.3095], ["O", 0.1429, 0.8645, 0.8891], ["Y", 0.1349, 0.3217, 0.2815], ["O", 0.523, 0.554, 0.2487], ["O", 0.6359, 0.644, 0.6166], ["Y", 0.9649, 0.7027, 0.9208], ["O", 0.5492, 0.0674, 0.7522], ["O", 0.28, 0.9152, 0.3874], ["Y", 0.4195, 0.6578, 0.1262], ["O", 0.7435, 0.0415, 0.5585], ["Y", 0.8926, 0.1216, 0.6646], ["Y", 0.6783, 0.8322, 0.5556], ["O", 0.2274, 0.4113, 0.5964], ["O", 0.9584, 0.9629, 0.7545], ["O", 0.7891, 0.491, 0.248], ["O", 0.0847, 0.1407, 0.3308], ["Y", 0.0094, 0.8346, 0.6174], ["Y", 0.9714, 0.3149, 0.0056], ["O", 0.949, 0.9661, 0.2118], ["O", 0.8838, 0.1713, 0.8891], ["O", 0.0005, 0.6771, 0.7403], ["O", 0.3587, 0.7777, 0.986], ["Y", 0.1367, 0.6218, 0.3633], ["Y", 0.6296, 0.1708, 0.1519], ["O", 0.7877, 0.1997, 0.263], ["O", 0.2203, 0.9449, 0.6482], ["O", 0.093, 0.216, 0.6259], ["Y", 0.154, 0.5718, 0.6922], ["Al", 0.9276, 0.54, 0.1991], ["O", 0.6156, 0.9941, 0.2463], ["Al", 0.4456, 0.9088, 0.0205], ["Y", 0.8603, 0.7962, 0.1886], ["O", 0.4242, 0.8707, 0.1816], ["O", 0.9873, 0.9948, 0.5084], ["O", 0.7085, 0.4376, 0.5224], ["Y", 0.4852, 0.6175, 0.7465], ["O", 0.5697, 0.3596, 0.105], ["O", 0.9847, 0.4535, 0.6612], ["O", 0.5636, 0.4294, 0.7437], ["O", 0.778, 0.6732, 0.8554], ["O", 0.0234, 0.4237, 0.1607], ["O", 0.3363, 0.1685, 0.4617], ["O", 0.9766, 0.6638, 0.2785], ["Al", 0.2318, 0.4831, 0.9548], ["Y", 0.824, 0.5909, 0.6722], ["Al", 0.0162, 0.3424, 0.5565], ["Y", 0.4903, 0.3926, 0.9253], ["O", 0.1375, 0.3607, 0.9211], ["O", 0.3821, 0.9722, 0.8635], ["O", 0.7922, 0.3851, 0.9626], ["O", 0.7698, 0.8595, 0.3522], ["O", 0.1544, 0.7027, 0.5355], ["O", 0.3777, 0.2295, 0.881], ["O", 0.458, 0.4024, 0.4441], ["O", 0.5678, 0.2326, 0.5689], ["O", 0.1682, 0.1036, 0.8558], ["Al", 0.7521, 0.2609, 0.8747], ["Al", 0.2426, 0.7434, 0.8934], ["Al", 0.466, 0.2495, 0.4545], ["Y", 0.1677, 0.0743, 0.4988], ["O", 0.5816, 0.8729, 0.9404], ["O", 0.4848, 0.8107, 0.6856], ["O", 0.2892, 0.7072, 0.7501], ["O", 0.0165, 0.4166, 0.4133], ["O", 0.8572, 0.8633, 0.9809], ["O", 0.8828, 0.6175, 0.0721], ["Al", 0.5401, 0.9118, 0.7866], ["Al", 0.2315, 0.9706, 0.8022], ["O", 0.1539, 0.6185, 0.9364], ["O", 0.5494, 0.7736, 0.399], ["Al", 0.6475, 0.351, 0.6392], ["Y", 0.8482, 0.0429, 0.3767], ["Y", 0.2648, 0.143, 0.0336], ["Y", 0.6897, 0.5411, 0.0813], ["O", 0.8976, 0.2411, 0.5098], ["O", 0.6192, 0.2045, 0.9343], ["O", 0.6695, 0.7416, 0.1598], ["O", 0.6957, 0.8837, 0.7514]]}, "structure_after_r2scan": {"lattice_angstrom": [[10.981, -0.043, 0.182], [-0.043, 11.485, -0.085], [0.182, -0.085, 11.061]], "sites_fractional": [["O", 0.4096, 0.5996, 0.5463], ["Al", 0.2814, 0.8598, 0.2397], ["Y", 0.4236, 0.3898, 0.2287], ["Y", 0.5974, 0.5704, 0.4238], ["Al", 0.3476, 0.4655, 0.497], ["Al", 0.0809, 0.0413, 0.2054], ["O", 0.3286, 0.4889, 0.0794], ["O", 0.267, 0.4682, 0.3588], ["O", 0.4484, 0.0736, 0.0428], ["O", 0.4774, 0.0754, 0.4749], ["O", 0.2854, 0.2473, 0.1898], ["O", 0.5324, 0.5856, 0.9563], ["Y", 0.3558, 0.7969, 0.5279], ["Y", 0.4147, 0.0663, 0.2813], ["O", 0.8663, 0.7401, 0.5496], ["Y", 0.1924, 0.291, 0.7677], ["Al", 0.4851, 0.1238, 0.8812], ["Y", 0.9847, 0.0023, 0.9333], ["Al", 0.7264, 0.8194, 0.8843], ["Al", 0.5847, 0.0974, 0.5854], ["O", 0.7673, 0.2758, 0.723], ["O", 0.2913, 0.4594, 0.8351], ["O", 0.0583, 0.1282, 0.0801], ["O", 0.2239, 0.9821, 0.1621], ["O", 0.2609, 0.7123, 0.2516], ["Al", 0.6012, 0.8602, 0.2699], ["Y", 0.842, 0.3562, 0.3727], ["O", 0.5223, 0.2292, 0.2933], ["O", 0.138, 0.8542, 0.8819], ["Y", 0.1562, 0.3056, 0.3329], ["O", 0.5283, 0.5525, 0.24], ["O", 0.6483, 0.6514, 0.6007], ["Y", 0.9571, 0.6922, 0.9158], ["O", 0.5454, 0.0687, 0.7375], ["O", 0.2826, 0.9275, 0.3848], ["Y", 0.4324, 0.6651, 0.1238], ["O", 0.7259, 0.0371, 0.5445], ["Y", 0.88, 0.0981, 0.6628], ["Y", 0.6924, 0.8329, 0.5435], ["O", 0.2546, 0.403, 0.6054], ["O", 0.9553, 0.9519, 0.7529], ["O", 0.7704, 0.5094, 0.2746], ["O", 0.0745, 0.1282, 0.335], ["Y", 0.0253, 0.8271, 0.6175], ["Y", 0.9532, 0.2891, 0.0613], ["O", 0.9554, 0.9511, 0.2104], ["O", 0.8784, 0.1595, 0.904], ["O", 0.005, 0.6621, 0.7309], ["O", 0.3388, 0.7898, 0.0078], ["Y", 0.1354, 0.6114, 0.3633], ["Y", 0.6426, 0.1843, 0.1362], ["O", 0.8187, 0.2144, 0.2297], ["O", 0.2241, 0.9321, 0.6409], ["O", 0.0839, 0.1993, 0.625], ["Y", 0.1749, 0.5632, 0.6943], ["Al", 0.9155, 0.5449, 0.2082], ["O", 0.6125, 0.0158, 0.2334], ["Al", 0.4374, 0.9147, 0.0157], ["Y", 0.8473, 0.7929, 0.1906], ["O", 0.4392, 0.8758, 0.1856], ["O", 0.9819, 0.9869, 0.5098], ["O", 0.7388, 0.4443, 0.531], ["Y", 0.5034, 0.6317, 0.7391], ["O", 0.5617, 0.3637, 0.0866], ["O", 0.026, 0.4133, 0.713], ["O", 0.5739, 0.4443, 0.7417], ["O", 0.7687, 0.6743, 0.841], ["O", 0.9995, 0.4149, 0.2136], ["O", 0.3037, 0.2132, 0.4323], ["O", 0.9753, 0.6676, 0.2768], ["Al", 0.2126, 0.4779, 0.9764], ["Y", 0.8264, 0.593, 0.6579], ["Al", 0.0003, 0.326, 0.5837], ["Y", 0.4727, 0.4019, 0.9135], ["O", 0.1335, 0.3409, 0.9719], ["O", 0.3842, 0.9677, 0.8578], ["O", 0.7922, 0.3697, 0.986], ["O", 0.7537, 0.8742, 0.3463], ["O", 0.1697, 0.6955, 0.5318], ["O", 0.3722, 0.2315, 0.8708], ["O", 0.4796, 0.4004, 0.4373], ["O", 0.5746, 0.2488, 0.5708], ["O", 0.1642, 0.0922, 0.8498], ["Al", 0.7599, 0.2593, 0.8784], ["Al", 0.2385, 0.7373, 0.9042], ["Al", 0.4672, 0.2407, 0.4513], ["Y", 0.1735, 0.0648, 0.5019], ["O", 0.5738, 0.8683, 0.9319], ["O", 0.4941, 0.8263, 0.6612], ["O", 0.3066, 0.6957, 0.7666], ["O", 0.0218, 0.417, 0.4553], ["O", 0.8522, 0.8517, 0.9817], ["O", 0.8736, 0.6052, 0.0724], ["Al", 0.5416, 0.9178, 0.7766], ["Al", 0.2319, 0.9616, 0.7972], ["O", 0.1436, 0.6164, 0.9527], ["O", 0.5361, 0.7854, 0.4034], ["Al", 0.6618, 0.3564, 0.6412], ["Y", 0.8539, 0.0491, 0.3687], ["Y", 0.2521, 0.1602, 0.0241], ["Y", 0.6805, 0.5287, 0.0826], ["O", 0.8875, 0.2302, 0.5075], ["O", 0.6193, 0.1981, 0.9258], ["O", 0.6516, 0.749, 0.1611], ["O", 0.7038, 0.8898, 0.7468]]}, "run_times": ["r²SCAN and HSE06 on the channel's crystal in our DFT code (8 atoms): 40 s on 16 vCPUs (AMD EPYC).", "melt, quench and vibrations of the glass with PET-MAD, 6 runs (105 atoms): 1,989 to 2,184 s each on 4 vCPUs (AMD EPYC).", "r²SCAN relaxation of the glass in our DFT code, 6 runs (105 atoms): 94 to 702 s each on 16 vCPUs (AMD EPYC, Intel Xeon).", "levels of the glass in our DFT code, once with HSE06 and twice with dielectric-dependent PBE0, 6 runs (105 atoms): 182 to 399 s each on 16 vCPUs (AMD EPYC, Intel Xeon).", "melt and quench of the insulator on the channel with PET-MAD, 10 runs (229 atoms): 606 to 3,458 s each on 16 vCPUs (AMD EPYC, Intel Xeon).", "r²SCAN relaxation of the stack in our DFT code, 10 runs (229 atoms): 136 to 400 s each on 16 vCPUs (AMD EPYC, Intel Xeon)."]}